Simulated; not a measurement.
{"formula": "Sc2Ni2In", "space_group": "P4/mbm", "property": "electron–phonon coupling and superconductivity", "method": {"name": "Harmonic phonons and their coupling to the electrons by linear response in r²SCAN, without spin–orbit coupling, and then the isotropic Eliashberg equations, with an assumed μ* of 0.13, the conventional value (arXiv:cond-mat/9604124), which we take at the phonons' root mean square energy", "program": "dft", "known_error": "In our tests on 39 superconductors it gave 0.3 to 5.5 times the measured transition temperature, and typically 1.3 times, on 20 its λ was typically 1.5 times the value inferred from experiment, and a few metals that hardly superconduct, or don't, got transitions of up to 12 K."}, "notes": ["The mesh of phonons stands for a supercell 12 Å wide. The electrons' smearing of 0.4 eV, with which the phonons were calculated, can hide a weak charge-density wave. For the sums over the Fermi surface, the phonons and their coupling were interpolated onto a much denser mesh.", "With an eighth of the points on the mesh for the Fermi surface, λ comes out within 1%. The full mesh's density of states is within 3% of the converged one. The phonons' own mesh wasn't refined. At q = (0.5, 0, 0) and q = (0.5, 0, 0.5) in the reciprocal axes of the cell that is given, where a distortion would double the primitive cell, the phonons are merely interpolated, so an instability there could be missed.", "A transition temperature of zero means that none was found down to 0.1 K.", "The remaining notes are on the crystal's structure and ground state.", "A real form can lie above another if it is made at high pressure or temperature. DFT can also misrank two forms, as r²SCAN puts rutile above anatase, and hcp Co above bcc."], "caution": "Some of these results are doubtful; see the notes after them.", "structure": {"cell": {"a": 7.143, "c": 3.31}, "sites": [["Sc", "4g", 0.1706, 0.6706, 0], ["Ni", "4h", 0.3773, 0.8773, 0.5], ["In", "2b", 0, 0, 0.5]], "relaxed_in": "r²SCAN", "starting_structure": "a calculated one from the Materials Project"}, "values": {"electron_phonon_coupling_lambda": 0.28, "lambda_by_the_element_that_moves": {"Sc": 0.1, "Ni": 0.12, "In": 0.06}, "three_lowest_branches_share_of_lambda_percent": 14, "most_strongly_coupled_share_of_the_zone_that_gives_half_of_lambda_percent": 41, "superconducting_temperature_K": 0.0, "superconducting_temperature_at_other_mu_star_K": {"0.10": 0, "0.16": 0}, "superconducting_temperature_anisotropic_K": 0.0, "sommerfeld_coefficient_with_phonon_enhancement_mJ_per_K2_per_mol_of_formula_units": 6.9, "states_of_both_spins_at_fermi_level_per_eV_per_atom": 0.46, "plasma_energy_eV": 3.4, "root_mean_square_fermi_speed_1e6_m_per_s": 0.41, "coupling_weighted_logarithmic_mean_phonon_energy_meV": 16, "coupling_weighted_root_mean_square_phonon_energy_meV": 19, "lambda_times_mean_square_phonon_energy_meV2": 98, "phonon_energy_below_which_half_of_lambda_lies_meV": 15, "highest_phonon_energy_meV": 31}, "ground_state": {"method": "r²SCAN", "program": "dft", "energy_above_hull_meV_per_atom": 14, "magnetic_order": "none"}, "notes_on_the_results": {"notes": ["The density of states is averaged over much less than 0.1 eV, and a mean over that range differs from it.", "The remaining notes are on the crystal's structure and ground state.", "Another structure of this formula, one built by analogy with a form of Lu₂Ni₂In, in space group Cmmm, lies 9 meV per atom below the crystal."]}, "run_times": {"this_property": ["r²SCAN single point, 2 runs (10 atoms): 11 s (72 k-points) and 35 s (500 k-points) on 4 vCPUs (Intel Xeon).", "r²SCAN relaxation (10 atoms, 216 k-points, 4 steps): 12 s on 4 vCPUs (Intel Xeon 6975P-C).", "r²SCAN DFPT electron–phonon coupling with its ground state, Boltzmann resistivity and Eliashberg equations (10 atoms, 216 k-points, 8-point q-mesh, 4,096-point fine k- and q-mesh): 34 min on 60 vCPUs (AMD EPYC).", "Together these used 34 vCPU-hours."]}}